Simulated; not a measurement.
{"material": "amorphous Si₉₁Sr₉ oxynitride with 22% N", "family": "silicate glasses and oxynitrides", "design": {"base": "Si", "second": "Sr", "second_percent": 9, "third": null, "third_percent": 0, "fourth": null, "fourth_percent": 0, "nitrogen": 22}, "nominal_atomic_percent": {"N": 13.91, "O": 49.33, "Si": 33.45, "Sr": 3.31}, "method": "The learned potential PET-MAD-S 1.6 cooled 6 melts of about 101 atoms (starting temperature 3700 to 4300 K) at 81 to 95 K/ps, with its pressure corrected to DFT's, to 45% of their starting temperature, and then to 300 K in a few ps. r²SCAN+rVV10 then relaxed each glass's atoms and volume at 0 K. Springs kept the hot anions from pairing. So fast a quench leaves more disorder than a real glass has, and the composition may really crystallise or unmix. VASP then calculated the cells in r²SCAN+rVV10 at one k-point, without spin. A cell counts as relaxed if no force is over 0.15 eV/Å. A learned potential proposes how the ions follow a strain or a field, and directions in which it slides are pinned. That can leave one cell's modulus a fifth too high. The moduli are Voigt's averages, an upper bound. Neighbours are counted within 1.32 times the cation's usual distance to its three nearest anions, and their means are over the cations. The mean bond length averages each kind of bond's median. The formation energy is from the elements' crystals and molecules, whose runs had their own cutoff and k-meshes, with no correction. The electrons' responses are plain r²SCAN's. The spectrum is of independent electrons on a finer mesh, with the empty bands raised by HSE06's shift. Tauc's line is fitted where α is 30,000 to 200,000 per cm, and no gap is given where it ends well below the cells' lowest transitions. The index is at 633 nm, from ε∞ in a finite field, with that spectrum's dispersion.", "check_against_measurements": {"summary": "Against measurements on dense films and bulk glasses of oxides and oxynitrides, this method's mean error, and its root-mean-square error in a change, were: density 1% low and 5% (45 cases); Young's modulus 18% low and 21% (29 cases); index 1% high and 3% (34 cases); dielectric constant κ 3% low and 37% (76 cases); Tauc gap 13% low and 23% (31 cases, and 1 with no value). Over amorphous materials of all sorts, they were 1% high and 2% for 50 bond lengths, and 1% high and 13% for 53 coordination numbers. No formation energy or thermal conductivity was compared.", "properties": {"density": {"bar": "met", "least_change_taken_as_resolved": "12%"}, "Young's modulus": {"bar": "missed, with an error in a change of 21% (23% among films), against a bar of 11% and 64% for predicting no change", "least_change_taken_as_resolved": "26%"}, "refractive index": {"bar": "missed, with an error in a change of 4.1% among films, against a bar of 3.5% and 19% for predicting no change", "least_change_taken_as_resolved": "7%"}, "dielectric constant κ": {"bar": "missed, with an error in a change of 37% (45% among films), against a bar of 15% and 90% for predicting no change", "least_change_taken_as_resolved": "57%"}, "Tauc gap": {"bar": "missed, with an error in a change of 23%, against a bar of 9% and 39% for predicting no change", "least_change_taken_as_resolved": "26%"}, "mean bond length": {"bar": "missed, with an error in a change of 2.7% among films, against a bar of 2% and 22% for predicting no change", "least_change_taken_as_resolved": "4%"}, "mean coordination number": {"bar": "missed, with an error in a change of 13% (15% among films), against a bar of 10% and 69% for predicting no change", "least_change_taken_as_resolved": "17%"}}}, "density_g_per_cm3": {"mean": 2.73, "standard_error": 0.044, "cells": 6}, "youngs_modulus_gpa": {"mean": 103.923, "standard_error": 5.449, "cells": 6}, "refractive_index": {"mean": 1.634, "standard_error": 0.012, "cells": 4}, "static_dielectric_constant": {"mean": 6.102, "standard_error": 0.207, "cells": 4}, "tauc_gap_ev": {"mean": 6.084, "standard_error": 0.081, "cells": 4}, "mean_coordination": {"mean": 4.27, "standard_error": 0.036, "cells": 6}, "mean_bond_length_angstrom": {"mean": 1.809, "standard_error": 0.016, "cells": 6}, "formation_energy_ev_per_atom": {"mean": -2.522, "standard_error": 0.007, "cells": 6}, "reuss_lower_bound_on_youngs_modulus_gpa": 97.188, "neighbours": {"N": {"Si": {"number": 2.702, "median_distance_angstrom": 1.723}, "Sr": {"number": 0.369, "median_distance_angstrom": 2.737}}, "O": {"Si": {"number": 1.96, "median_distance_angstrom": 1.631}, "Sr": {"number": 0.356, "median_distance_angstrom": 2.698}}, "Si": {"N": {"number": 1.124, "median_distance_angstrom": 1.723}, "O": {"number": 2.891, "median_distance_angstrom": 1.631}}, "Sr": {"N": {"number": 1.55, "median_distance_angstrom": 2.737}, "O": {"number": 5.3, "median_distance_angstrom": 2.698}}}, "spectrum": {"note": "Near and below the gap it includes the defect states that so fast a quench leaves.", "photon_energy_ev": [5.1, 5.6, 6.1, 6.6, 7.1, 7.6, 8.1, 8.6, 9.1], "epsilon_2": [0.006, 0.022, 0.051, 0.111, 0.261, 0.433, 0.778, 1.156, 1.609]}, "notes_on_the_results": {"remarks": ["HSE06's highest filled and lowest empty levels at Γ, which may be a defect's, lie 4.71, 4.95, 4.55, 5.09 eV apart in the cells. It puts the six levels on each side of the gap 1.00 eV further apart, on average, than r²SCAN does.", "Tauc's line is fitted to the cells' mean r²SCAN spectrum of independent electrons, raised by that much, where α is 30,000 to 200,000 cm⁻¹. α first reaches 10,000 cm⁻¹ at 6.20 eV and 100,000 cm⁻¹ at 7.70 eV.", "The cells' own indices are 1.625, 1.624, 1.618, 1.669, and those cells' mean density is 2.780 g/cm³."]}, "run_times": ["melt and quench on the learned potential PET-MAD-S 1.6 (with VASP's single points, to correct its pressure), 6 runs (100 to 101 atoms): 5,862 to 7,423 s each on 4 vCPUs (AMD EPYC).", "r²SCAN+rVV10 relaxation in VASP, 6 runs (100 to 101 atoms): 338 to 11,086 s each on 16 vCPUs (AMD EPYC).", "r²SCAN response to a field in VASP, 4 runs (100 to 101 atoms): 1,685 to 4,202 s each on 16 vCPUs (AMD EPYC).", "r²SCAN+rVV10 force constants in VASP, 4 runs (100 to 101 atoms): 456 to 680 s each on 16 vCPUs (AMD EPYC).", "r²SCAN+rVV10 elastic constants in VASP, 6 runs (100 to 101 atoms): 902 to 1,558 s each on 16 vCPUs (AMD EPYC, Intel Xeon).", "HSE06 levels in VASP, 4 runs (100 to 101 atoms): 122 to 215 s each on 16 vCPUs (AMD EPYC).", "r²SCAN optical spectrum in VASP, 4 runs (100 to 101 atoms): 498 to 819 s each on 16 vCPUs (AMD EPYC)."]}